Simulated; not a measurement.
{"material": "amorphous Sb₅₀As₁₉S₃₁", "nominal_atomic_percent": {"As": 19.0, "S": 31.0, "Sb": 50.0}, "how_its_cells_were_made": "A learned potential (a NEP) cooled 6 melts of about 100 atoms (starting temperature 1200 K) at 0.7 K/ps, under 0.3 GPa, and another, PET-MAD, annealed them. VASP, in r²SCAN+rVV10 without spin, then relaxed each glass's atoms and volume at 0 K. The melts were cooled under a load, which was chosen to bring six trial glasses near their measured densities. So fast a quench leaves more disorder than a real glass has, and the composition may really crystallise or unmix.", "cell": "Number 3 of 6. One cell's values scatter about the glass's.", "atoms_in_the_cell": {"As": 19, "S": 30, "Sb": 49}, "structure": {"method": "A learned potential's quench, last relaxed in r²SCAN+rVV10 by our DFT code.", "cubic_cell_side_angstrom": 14.047, "positions_angstrom": {"As": [[1.05, 11.56, 0.5], [11.92, 10.67, 12.52], [1.49, 6.21, 4.64], [1.25, 10.37, 7.3], [13.85, 9.02, 8.81], [9.8, 7.78, 13.36], [6.76, 6.82, 0.29], [2.75, 13.33, 8.7], [11.96, 4.01, 14.01], [8.97, 8.45, 3.0], [11.85, 1.57, 11.1], [6.68, 11.65, 3.6], [13.54, 1.64, 9.3], [0.41, 2.89, 5.63], [3.67, 7.76, 7.79], [3.14, 1.55, 7.88], [4.03, 4.26, 12.77], [11.71, 8.32, 11.86], [7.09, 6.81, 11.9]], "S": [[9.57, 13.66, 6.31], [11.6, 10.8, 6.77], [8.28, 1.2, 3.23], [3.76, 12.26, 12.09], [6.56, 13.05, 8.91], [8.4, 9.88, 10.58], [7.92, 10.87, 13.88], [12.06, 6.25, 4.6], [7.1, 4.94, 3.12], [12.57, 8.78, 1.95], [10.63, 11.89, 3.4], [12.47, 13.29, 0.62], [6.02, 0.45, 5.84], [7.25, 7.78, 6.25], [11.54, 4.38, 8.16], [2.47, 3.9, 2.1], [8.28, 1.13, 11.56], [6.35, 0.05, 0.35], [1.16, 13.78, 3.28], [13.36, 7.27, 7.49], [8.0, 3.92, 7.82], [3.32, 12.13, 5.26], [1.0, 7.96, 10.47], [9.26, 6.6, 9.38], [12.03, 1.43, 3.46], [10.0, 3.7, 5.05], [1.82, 8.1, 2.0], [4.91, 1.32, 11.05], [3.1, 0.93, 0.38], [10.66, 12.73, 9.58]], "Sb": [[0.18, 11.51, 3.03], [5.39, 11.14, 5.98], [13.65, 4.58, 3.67], [3.8, 5.68, 3.33], [2.64, 10.07, 3.58], [13.97, 5.68, 13.35], [3.11, 6.6, 10.1], [7.66, 3.08, 4.75], [10.42, 0.38, 13.86], [5.85, 4.74, 8.72], [10.15, 2.28, 2.09], [2.65, 0.2, 11.22], [5.15, 8.32, 4.94], [10.34, 8.73, 9.57], [13.9, 12.09, 11.09], [12.84, 5.66, 10.65], [6.46, 13.42, 11.4], [4.06, 6.59, 0.07], [6.31, 7.62, 8.52], [4.45, 2.87, 1.01], [3.75, 1.24, 5.26], [10.4, 9.77, 1.04], [4.76, 8.26, 11.84], [13.77, 1.04, 1.74], [1.84, 4.81, 6.88], [9.4, 11.61, 7.67], [6.46, 9.21, 2.41], [6.53, 4.27, 11.51], [5.84, 1.28, 8.22], [7.96, 4.51, 0.85], [8.92, 10.61, 4.6], [4.46, 13.59, 1.96], [0.33, 8.98, 0.27], [11.75, 12.9, 5.38], [9.72, 0.99, 9.56], [13.62, 8.08, 5.17], [0.88, 3.79, 9.97], [12.24, 2.34, 7.02], [4.44, 4.16, 5.69], [3.51, 10.32, 8.68], [1.38, 3.28, 12.72], [2.21, 10.33, 11.37], [0.2, 12.7, 8.22], [9.74, 5.55, 6.91], [9.4, 11.7, 11.89], [8.25, 12.84, 1.31], [10.76, 3.96, 11.64], [3.61, 10.98, 1.02], [10.52, 5.95, 1.15]]}}, "density": {"method": "The volume that VASP's r²SCAN+rVV10 gave after the learned potential's quench.", "known_error": "It was about 4% under the measured density in 32 chalcogenide glasses and films.", "g_per_cm3": 5.0}, "thermal_conductivity": {"method": "Calculated by the harmonic theory of Allen and Feldman, in r²SCAN+rVV10 without spin, by our plane-wave PAW DFT code. That relaxed the cell's atoms again at its volume, to 0.003 eV/Å, and found its force constants by perturbation theory, at 300 eV and Γ. They were interpolated to 4×4×4 wavevectors, with the long-ranged forces of the Born charges. A mode's diffusivity sums its couplings to the others by the heat flux, and we gave that sum's delta function a Gaussian's standard deviation of 0.44 meV, which is four spacings of the lower half of the modes. The modes have Bose–Einstein statistics, and the structure is frozen at every temperature. Anharmonicity, the long free paths of sound waves, any electrons' heat and a film's interfaces are left out.", "known_error": "It usually reads low, and it failed its check on changes. For about 35 chalcogenide glasses and films at room temperature, it gave a median of about 0.75 of the measured value, and 0.6 to 1.15 for eight in ten. Most bulk selenides read about 0.7, as did Ge₂Sb₂Te₅, the best-measured film, while one laboratory's films and two Te-rich glasses mostly read high. It followed the changes among bulk Ge–Ga–Se glasses, but among like tellurides it did worse than assuming none. Other temperatures are unchecked, and many such glasses soften or crystallise below 600 K.", "at_300_k_w_per_m_k": 0.167, "along_x_y_and_z_at_300_k_w_per_m_k": [0.164, 0.152, 0.184], "by_temperature_w_per_m_k": {"100 K": 0.149, "150 K": 0.159, "200 K": 0.163, "250 K": 0.165, "300 K": 0.167, "400 K": 0.168, "500 K": 0.169, "600 K": 0.169}}, "dielectric_response": {"method": "Perturbation theory in r²SCAN+rVV10 by our DFT code, on one shifted k-point, with the ions' part from the harmonic modes at Γ. One soft mode can dominate that part in a cell.", "known_error": "These weren't checked against measurements, and defect levels in a quenched cell's gap can inflate them. In 99 chalcogenide cells the electronic constant was a median 6% above that of a method in VASP, and the static one 9%. In this cell, the program warned that the k-points may be too few for this response.", "electronic_dielectric_constant": 17.5, "static_dielectric_constant": 27.3, "mean_born_charges_e": {"As": -0.64, "S": -2.54, "Sb": 1.8}}, "run_times": ["r²SCAN+rVV10 relaxation, perturbation theory with a field and Allen–Feldman sums in our DFT code (98 atoms): 648 s on 16 vCPUs (AMD EPYC)."]}